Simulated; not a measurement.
{"formula": "Sr3B2N4", "space_group": "P2_12_12_1", "property": "effective masses", "method": {"name": "r²SCAN without spin–orbit coupling or phonons, as the bare bands' conductivity masses, averaged over each edge's carriers at 300 K", "program": "The DFT code and BoltzTraP2 26.3.1", "known_error": "We have no test on bands as narrow as its holes', whose masses depend strongly on the functional, and whose real carriers often hop as small polarons, while in our tests the electrons' masses of 12 semiconductors were 8% off HSE06's."}, "notes": ["A carrier's mass is the harmonic mean over directions.", "The distance to the next band is the least at one k-point, among the states within 0.1 eV of the edge.", "Coordinates of k are in the reciprocal axes of the conventional cell.", "The remaining notes are on the crystal's structure and ground state.", "The gap in r²SCAN is typically 20 to 30% too narrow, by our tests."], "structure": {"cell": {"a": 3.972, "b": 10.709, "c": 13.785}, "sites": [["Sr", "4a", 0.0979, 0.1892, 0.3866], ["Sr", "4a", 0.1464, 0.4545, 0.8282], ["Sr", "4a", 0.2187, 0.344, 0.0926], ["B", "4a", 0.0906, 1.0001, 0.0207], ["B", "4a", 0.239, 0.1364, 0.7602], ["N", "4a", 0.0804, 0.3953, 0.4952], ["N", "4a", 0.0925, 0.2461, 0.7425], ["N", "4a", 0.1375, 0.9755, 0.2843], ["N", "4a", 0.2074, 0.1166, 0.0372]], "relaxed_in": "r²SCAN", "starting_structure": "a calculated one from the Open Quantum Materials Database"}, "values": {"electron_mass_mₑ": 0.47, "electron_masses_by_direction_mₑ": {"along c": 0.45, "along a": 0.48, "along b": 0.49}, "electron_density_of_states_mass_mₑ": 0.47, "effective_density_of_conduction_states_at_300_K_per_cm3": 8e+18, "conduction_bottom_at": "Γ", "distance_to_the_next_conduction_band_eV": 0.37, "hole_mass_mₑ": 8.5, "hole_masses_by_direction_mₑ": {"along a": 6.2, "along b": 7.4, "along c": 18}, "hole_density_of_states_mass_mₑ": 13, "effective_density_of_valence_states_at_300_K_per_cm3": 1.2e+21, "valence_top_at": "near k = (0.27, 0.34, 0.01)", "distance_to_the_next_valence_band_eV": 0.0}, "ground_state": {"method": "r²SCAN", "program": "dft", "energy_above_hull_meV_per_atom": 0, "magnetic_order": "none"}, "run_times": {"this_property": ["r²SCAN single point with band energies, 6 runs (36 atoms, 20 k-points): from 19 s (bands at 28 k-points) to 1.8 min (bands at 320 k-points) on 16 vCPUs (AMD EPYC), summing to 5.7 min.", "r²SCAN single point with band energies (36 atoms, 20 k-points, bands at 1 k-point): 32 s on 4 vCPUs (AMD EPYC).", "BoltzTraP2, band interpolation and Boltzmann transport (36 atoms, 14 bands, 420 irreducible k-points): 15 s on 4 vCPUs (Intel Xeon).", "Together these used 95 vCPU-minutes."]}}